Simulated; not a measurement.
{"formula": "Ca5Zn4Sn", "space_group": "P4/mmm", "property": "Mössbauer parameters", "of": {"nucleus": "119Sn"}, "method": {"name": "r²SCAN", "program": "dft", "known_error": "In our tests its isomer shifts missed 27 measured ones by 0.12 mm/s on average, and its splittings were typically a quarter off, and too large for tin(II)."}, "notes": ["The parameters are for atoms at rest. Velocities are for the γ ray of 23.87 keV. The splitting has the sign of eQVzz, for the excited level's tabulated quadrupole moment Q of −132 mb (Stone, IAEA, INDC(NDS)-0833, 2021).", "The isomer shift is against CaSnO₃ or SnO₂, from the density at the nucleus by a straight line that is fitted to the measured shifts of 27 sites. How well it ranks similar crystals hasn't been tested.", "Spin–orbit coupling is left out, which can move the gradients at and beside Sn. In our tests it moved some heavy elements' by next to nothing, and Bi's in Bi₂Se₃ by over half."], "values": {"sites": {"Sn": {"isomer_shift_mm_per_s": 2.21, "quadrupole_splitting_mm_per_s": 1.2, "Vzz_1e21_V_per_m2": -14.5, "asymmetry": 0, "Vzz_axis": "along c"}}}, "structure": {"cell": {"a": 3.667, "c": 18.682}, "sites": [["Ca", "1a", 0, 0, 0], ["Ca", "2g", 0, 0, 0.1951], ["Ca", "2g", 0, 0, 0.3893], ["Zn", "2h", 0.5, 0.5, 0.0969], ["Zn", "2h", 0.5, 0.5, 0.2894], ["Sn", "1d", 0.5, 0.5, 0.5]], "relaxed_in": "r²SCAN", "starting_structure": "a calculated one from the Alexandria database"}, "ground_state": {"method": "r²SCAN", "program": "dft", "energy_above_hull_meV_per_atom": 100, "magnetic_order": "none"}, "notes_on_the_results": {"notes": ["At Sn, a coarser mesh of k-points changes the quadrupole splitting by 0.07 mm/s.", "By Löwdin's projections, Sn's valence shell holds 1.53 s and 3.13 p electrons, of which the p orbital along the axis of Vzz holds 1.23 electrons, and the two across it 0.95 each on average. These counts move charge from anions to cations, so they compare only between sites with like neighbours, and to about 0.03 electron. In our tests such counts followed large changes of a gradient, but not always those of about 10%. In a few test crystals an s electron was worth about +3.6 mm/s of shift, and a p electron −0.4."]}, "run_times": {"this_property": ["r²SCAN single point with electric field gradients, 2 runs (10 atoms): 8 s (864 k-points) and 16 s (1,536 k-points) on 16 vCPUs (AMD EPYC).", "r²SCAN single point (10 atoms, 392 k-points): 32 s on 4 vCPUs (Intel Xeon).", "Together these used 8.5 vCPU-minutes."]}}